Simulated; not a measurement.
{"material": "amorphous BNbO₄ on Si", "family": "amorphous insulators on silicon, germanium and other cubic channels", "design": {"channel": "Si", "host": "B", "guest": "Nb", "share": 0.5, "nitrogen": 0}, "what": "one cell of amorphous BNbO₄", "formula": "Nb18B18O72", "method": "Quenched from the melt with the learned potential PET-MAD, which also gave the vibrations, and relaxed with its cell in r²SCAN (our DFT code). The gap with vibrations is from one snapshot, so its difference from the gap at rest is noisy. A gap is at Γ. It passes over one filled level for every 20 anions, and up to as many empty ones that are spread over fewer than ten atoms. The number of empty levels that are passed over is 0 in r²SCAN, 0 in HSE06, and in dielectric-dependent PBE0 0 at rest and 4 in the snapshot. So those four gaps may not all end on the same level. With no empty level passed over in each, and the same filled ones, the gaps would be 3.45, 4.55, 6.15 and 5.67 eV. Our DFT code is version 0.2.0, and VASP is version 6.6.1, in our patched build r10. PET-MAD gives forces in two ways, as the gradient of its energy and by a quicker direct prediction, which needn't agree with it. This cell was quenched with the gradient, and the glasses in the method's own check against measurements with the direct forces. The optical permittivity is from r²SCAN in VASP.", "check_against_measurements": {"summary": "This method failed its check, against internal photoemission from one group on 12 channels and photoemission from seven groups on silicon. Between channels, a change in the insulator's conduction edge over the channel's valence edge was 0.68 eV off (root mean square), where 0.5 was allowed and predicting no change gives 0.70. A change of insulator was 0.69 eV off for electrons, against 0.64, and 0.87 for holes, against 0.92. Without silica, both were about twice as far off as predicting no change. Against internal photoemission, the conduction edges of insulators other than silica lay 0.5 eV too low on silicon, on average, and 0.5 eV too high on germanium. Barriers for holes were 0.7 eV too high on average, and Al₂O₃'s and HfO₂'s on silicon 0.9 to 2.3 eV too high. Nine of the alloy channels weren't compared, SiGe among them. The channel's gap, which the barrier for electrons subtracts, is unchecked, as are the density, the permittivity and the bonds.", "properties": {}}, "caveats": ["By our own rule, a cell is partly crystallised if its cations' strongest Bragg peak is over half a perfect crystal's. Glassy ones have 0.15 to 0.4 of it, and some lie between.", "The hybrid's gaps of these glasses can miss those of real films by about 2 eV either way. Silica's is 9.9 eV against a measured 8.9 (Afanas'ev and Stesmans, 2000)."], "quench_ps": 13.8, "partly_crystallised": false, "density_g_cm3": 2.765, "optical_permittivity_zz": 2.962, "gap_ev": {"r2scan": 3.447, "hse06": 4.55, "dielectric_dependent_pbe0": 6.155, "dielectric_dependent_pbe0_with_vibrations": null}, "cations": {"B": {"anions_around": 3.056, "median_bond_angstrom": 1.371}, "Nb": {"anions_around": 5.278, "median_bond_angstrom": 1.934}}, "largest_force_left_ev_angstrom": 0.754, "structure_from_learned_potential": {"lattice_angstrom": [[12.423, 0.0, 0.0], [0.0, 12.423, 0.0], [0.0, 0.0, 12.423]], "sites_fractional": [["Nb", 0.7199, 0.3227, 0.8461], ["O", 0.4208, 0.6991, 0.1046], ["O", 0.016, 0.6269, 0.275], ["Nb", 0.8338, 0.7237, 0.5902], ["B", 0.6094, 0.9354, 0.0145], ["Nb", 0.6054, 0.4536, 0.0827], ["O", 0.7361, 0.3365, 0.4032], ["Nb", 0.0829, 0.2354, 0.2538], ["B", 0.1486, 0.6159, 0.9579], ["O", 0.5897, 0.8181, 0.4072], ["B", 0.6668, 0.8294, 0.3259], ["O", 0.6301, 0.2087, 0.7898], ["O", 0.9529, 0.4786, 0.1041], ["B", 0.7135, 0.6818, 0.1813], ["B", 0.545, 0.9888, 0.8336], ["B", 0.8867, 0.2853, 0.6243], ["Nb", 0.1678, 0.9474, 0.8533], ["O", 0.0376, 0.1059, 0.2992], ["B", 0.5998, 0.7888, 0.5097], ["O", 0.7516, 0.2163, 0.2059], ["O", 0.8863, 0.6583, 0.9792], ["O", 0.2157, 0.0061, 0.4901], ["O", 0.479, 0.2289, 0.674], ["Nb", 0.8044, 0.6133, 0.8641], ["O", 0.1126, 0.5275, 0.8982], ["O", 0.0978, 0.8082, 0.789], ["B", 0.1116, 0.5441, 0.6061], ["O", 0.0934, 0.6534, 0.0432], ["O", 0.7972, 0.4611, 0.8557], ["O", 0.2703, 0.3366, 0.7349], ["O", 0.6006, 0.4144, 0.7746], ["O", 0.6587, 0.3407, 0.9789], ["O", 0.6658, 0.9723, 0.1032], ["O", 0.6914, 0.7337, 0.5458], ["Nb", 0.8959, 0.0832, 0.8981], ["O", 0.9572, 0.3066, 0.2368], ["O", 0.5107, 0.3999, 0.1658], ["O", 0.8749, 0.0291, 0.3758], ["O", 0.2887, 0.1557, 0.5809], ["B", 0.9858, 0.0514, 0.3951], ["O", 0.8361, 0.9934, 0.1925], ["O", 0.4142, 0.7333, 0.8842], ["O", 0.5052, 0.0672, 0.7677], ["O", 0.8517, 0.5662, 0.5432], ["Nb", 0.1492, 0.4025, 0.8186], ["O", 0.1667, 0.3357, 0.337], ["O", 0.8207, 0.6658, 0.1839], ["O", 0.8208, 0.0173, 0.0059], ["O", 0.0782, 0.5385, 0.4996], ["B", 0.234, 0.2875, 0.4089], ["O", 0.0241, 0.9945, 0.867], ["O", 0.5291, 0.6316, 0.7113], ["B", 0.816, 0.9788, 0.301], ["O", 0.5813, 0.832, 0.0105], ["O", 0.1466, 0.6434, 0.6403], ["Nb", 0.1773, 0.7895, 0.667], ["O", 0.645, 0.624, 0.1127], ["O", 0.8588, 0.6636, 0.7288], ["O", 0.0581, 0.2919, 0.8415], ["O", 0.7945, 0.3351, 0.6614], ["O", 0.2458, 0.6565, 0.9228], ["O", 0.2256, 0.337, 0.9399], ["B", 0.5397, 0.1694, 0.7456], ["O", 0.2205, 0.9521, 0.7197], ["O", 0.6746, 0.6678, 0.8804], ["O", 0.1091, 0.4614, 0.6758], ["O", 0.9649, 0.0072, 0.6257], ["O", 0.6635, 0.7552, 0.2465], ["Nb", 0.5222, 0.6868, 0.0129], ["Nb", 0.7992, 0.4221, 0.5101], ["Nb", 0.958, 0.6146, 0.1183], ["Nb", 0.8004, 0.3342, 0.2578], ["O", 0.6575, 0.4786, 0.5579], ["O", 0.9292, 0.7313, 0.4695], ["B", 0.2442, 0.1102, 0.4913], ["Nb", 0.4719, 0.7702, 0.7256], ["O", 0.4281, 0.4321, 0.6084], ["B", 0.3064, 0.7471, 0.9178], ["O", 0.5408, 0.886, 0.7918], ["B", 0.1294, 0.9385, 0.4756], ["O", 0.1374, 0.8425, 0.5336], ["O", 0.2106, 0.0907, 0.9175], ["O", 0.736, 0.4396, 0.1745], ["B", 0.9637, 0.1106, 0.5854], ["O", 0.9984, 0.1601, 0.9873], ["O", 0.838, 0.008, 0.7722], ["B", 0.8841, 0.9616, 0.6849], ["O", 0.3283, 0.7662, 0.6881], ["O", 0.8505, 0.8626, 0.6476], ["O", 0.0436, 0.953, 0.4146], ["O", 0.2917, 0.3394, 0.4839], ["O", 0.5218, 0.534, 0.9806], ["O", 0.8802, 0.4741, 0.3715], ["O", 0.1578, 0.2185, 0.122], ["Nb", 0.5532, 0.4892, 0.6623], ["O", 0.9287, 0.3404, 0.5378], ["O", 0.7337, 0.9138, 0.3366], ["O", 0.8291, 0.2192, 0.8699], ["Nb", 0.968, 0.5917, 0.4103], ["Nb", 0.1404, 0.2124, 0.9697], ["B", 0.7718, 0.9958, 0.1054], ["O", 0.9263, 0.1885, 0.6565], ["O", 0.5213, 0.8056, 0.5847], ["O", 0.9955, 0.1306, 0.4843], ["O", 0.2324, 0.1751, 0.4008], ["O", 0.2632, 0.849, 0.9285], ["O", 0.5844, 0.0084, 0.9335], ["Nb", 0.3506, 0.2919, 0.6221]]}, "structure_after_r2scan": {"lattice_angstrom": [[12.963, 0.336, 0.167], [0.336, 12.012, -0.201], [0.167, -0.201, 11.657]], "sites_fractional": [["Nb", 0.6979, 0.3052, 0.8278], ["O", 0.446, 0.6772, 0.1657], ["O", 0.0089, 0.6287, 0.2533], ["Nb", 0.8207, 0.6868, 0.6191], ["B", 0.5941, 0.9587, 0.0584], ["Nb", 0.6058, 0.4212, 0.0763], ["O", 0.761, 0.3146, 0.3986], ["Nb", 0.0684, 0.2251, 0.2574], ["B", 0.1423, 0.6251, 0.9515], ["O", 0.5948, 0.8478, 0.436], ["B", 0.6728, 0.8411, 0.3507], ["O", 0.626, 0.1941, 0.7481], ["O", 0.9359, 0.4817, 0.0926], ["B", 0.7282, 0.7286, 0.1714], ["B", 0.5136, 0.0242, 0.8829], ["B", 0.8906, 0.258, 0.6416], ["Nb", 0.1553, 0.9279, 0.8403], ["O", 0.0379, 0.0873, 0.2994], ["B", 0.6146, 0.8127, 0.5418], ["O", 0.7317, 0.229, 0.1694], ["O", 0.8487, 0.6441, 0.9597], ["O", 0.2527, 0.0146, 0.4197], ["O", 0.4642, 0.2285, 0.665], ["Nb", 0.7207, 0.6086, 0.9123], ["O", 0.1179, 0.5333, 0.8868], ["O", 0.1323, 0.7817, 0.7654], ["B", 0.1417, 0.5566, 0.5797], ["O", 0.0675, 0.6777, 0.0204], ["O", 0.7427, 0.4527, 0.9011], ["O", 0.2826, 0.3524, 0.7055], ["O", 0.5929, 0.4161, 0.7504], ["O", 0.6118, 0.3027, 0.9598], ["O", 0.6763, 0.9672, 0.1298], ["O", 0.6989, 0.7377, 0.5543], ["Nb", 0.8901, 0.0768, 0.8965], ["O", 0.9395, 0.2835, 0.2201], ["O", 0.502, 0.4038, 0.1651], ["O", 0.9109, 0.9787, 0.3958], ["O", 0.335, 0.1655, 0.5053], ["B", 0.0126, 0.0188, 0.4014], ["O", 0.8403, 0.9943, 0.2122], ["O", 0.4049, 0.7328, 0.9305], ["O", 0.4774, 0.1119, 0.822], ["O", 0.8871, 0.5415, 0.5794], ["Nb", 0.1564, 0.4054, 0.7941], ["O", 0.1084, 0.3589, 0.3466], ["O", 0.8308, 0.7112, 0.1806], ["O", 0.8199, 0.0236, 0.0195], ["O", 0.0891, 0.5716, 0.4805], ["B", 0.1937, 0.3184, 0.4007], ["O", 0.017, 0.9721, 0.8692], ["O", 0.5191, 0.631, 0.6751], ["B", 0.8355, 0.9596, 0.3237], ["O", 0.5303, 0.8747, 0.075], ["O", 0.2165, 0.6297, 0.6032], ["Nb", 0.2319, 0.7832, 0.642], ["O", 0.6787, 0.7053, 0.0705], ["O", 0.7587, 0.6295, 0.7522], ["O", 0.0653, 0.2967, 0.811], ["O", 0.8013, 0.3195, 0.6773], ["O", 0.244, 0.6527, 0.947], ["O", 0.2211, 0.3304, 0.9241], ["B", 0.5221, 0.1779, 0.7448], ["O", 0.2128, 0.9514, 0.6994], ["O", 0.6022, 0.7229, 0.8644], ["O", 0.1169, 0.478, 0.6547], ["O", 0.965, 0.9629, 0.6308], ["O", 0.6641, 0.7654, 0.2627], ["Nb", 0.5156, 0.7166, 0.0495], ["Nb", 0.824, 0.409, 0.5105], ["Nb", 0.944, 0.624, 0.0954], ["Nb", 0.7951, 0.3327, 0.2396], ["O", 0.6895, 0.486, 0.5452], ["O", 0.8952, 0.7153, 0.4628], ["B", 0.2652, 0.1239, 0.4329], ["Nb", 0.4976, 0.7804, 0.7692], ["O", 0.4562, 0.4203, 0.5443], ["B", 0.297, 0.7469, 0.9421], ["O", 0.4867, 0.9214, 0.8444], ["B", 0.1873, 0.9298, 0.4386], ["O", 0.2308, 0.8381, 0.4928], ["O", 0.1933, 0.0844, 0.9001], ["O", 0.7192, 0.4551, 0.1749], ["B", 0.9702, 0.0725, 0.6014], ["O", 0.9895, 0.1685, 0.9625], ["O", 0.8346, 0.9783, 0.7798], ["B", 0.8948, 0.9174, 0.7016], ["O", 0.3583, 0.7713, 0.7101], ["O", 0.8861, 0.8028, 0.6908], ["O", 0.0888, 0.9284, 0.4093], ["O", 0.2574, 0.3678, 0.4715], ["O", 0.5804, 0.5588, 0.9938], ["O", 0.879, 0.4732, 0.3699], ["O", 0.1402, 0.2171, 0.1169], ["Nb", 0.5617, 0.4913, 0.6248], ["O", 0.9357, 0.3064, 0.5487], ["O", 0.7507, 0.909, 0.3665], ["O", 0.8034, 0.2078, 0.8751], ["Nb", 0.9691, 0.5952, 0.398], ["Nb", 0.1299, 0.2145, 0.9513], ["B", 0.7754, 0.9989, 0.1239], ["O", 0.9256, 0.1555, 0.6799], ["O", 0.5582, 0.8443, 0.6383], ["O", 0.0145, 0.0984, 0.502], ["O", 0.2071, 0.2016, 0.3698], ["O", 0.2491, 0.851, 0.9412], ["O", 0.5755, 0.0362, 0.9755], ["Nb", 0.3623, 0.3068, 0.5796]]}, "notes_on_the_results": {"why_null": "Values of dielectric_dependent_pbe0_with_vibrations that aren't known to be sound are left out."}, "run_times": ["r²SCAN and HSE06 on the channel's crystal in our DFT code (8 atoms): 26 s on 16 vCPUs (Intel Xeon).", "melt and quench of the insulator on the channel with PET-MAD, 10 runs (224 atoms): 628 to 1,388 s each on 16 vCPUs (AMD EPYC, Intel Xeon).", "r²SCAN relaxation of the stack in our DFT code, 10 runs (224 atoms): 188 to 330 s each on 16 vCPUs (Intel Xeon).", "melt, quench and vibrations of the glass with PET-MAD, on its energy's gradient, 6 runs (108 atoms): 3,241 to 3,745 s each on 4 vCPUs (AMD EPYC).", "r²SCAN relaxation of the glass in our DFT code, 6 runs (108 atoms): 176 to 920 s each on 16 vCPUs (AMD EPYC, Intel Xeon).", "levels of the glass in our DFT code, once with HSE06 and twice with dielectric-dependent PBE0, 6 runs (108 atoms): 249 to 489 s each on 16 vCPUs (AMD EPYC, Intel Xeon)."]}